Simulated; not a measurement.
{"formula": "NaZnPO4", "space_group": "P2_1/c", "property": "point defect", "of": {"defect": "interstitial Na"}, "method": {"name": "r²SCAN supercell at one k-point, searched from several starting structures in PBEsol, corrected for its size, and set against HSE06's band edges", "program": "VASP 6.6.1, with our DFT code for the band edges and the permittivity, and pydefect 0.10.1 for the correction"}, "notes": ["Charges from +1 to −1 were calculated, in a supercell of 112 atoms whose images lie 12.4 Å apart. There, at one mean-value k-point, away from Γ, VASP relaxed six defect structures with PBEsol, and then, with r²SCAN, the best at each charge that the defect held. A relaxation stops, often at its first step in the second functional, once it is predicted to gain under 4 meV more in the first or 8 meV in the second, and that gain is counted. One that runs out of steps may have up to 50 meV left. The size correction (after Kumagai and Oba) uses a static permittivity of 4.7 to 5.8 by axis.", "Only its likeliest places were calculated, so a lower one may have been missed. Only the nearest neighbours are listed, so longer bonds may be left out. HSE06 often makes so wide a gap too narrow, by a few tenths of an eV or, in the widest, by over 2 eV, so levels may lie further from one edge or both than is given, and one just inside the true gap may be missed. The edges' error also passes into the formation energies of charged states, and of those with a shallow or localised carrier.", "The remaining notes are on the crystal's structure and ground state.", "The gap in r²SCAN is typically 20 to 30% too narrow, by our tests."], "caution": "Some of these results are doubtful; see the notes after them.", "structure": {"cell": {"a": 5.201, "b": 9.957, "c": 8.991, "beta": 124.95}, "sites": [["Na", "4e", 0.2007, 0.1164, 0.4841], ["Zn", "4e", 0.3019, 0.6699, 0.5068], ["P", "4e", 0.4202, 0.0983, 0.2195], ["O", "4e", 0.1126, 0.1265, 0.202], ["O", "4e", 0.3055, 0.6441, 0.087], ["O", "4e", 0.4164, 0.1745, 0.0701], ["O", "4e", 0.4724, 0.553, 0.714]], "relaxed_in": "r²SCAN", "starting_structure": "a calculated one from the Materials Project"}, "values": {"host_band_gap_eV": 5.87, "stable_charges": [1, 0], "further_charges_may_be_stable": true, "transition_levels": [{"charges": "+1/0", "above_valence_band_eV": 5.09, "below_conduction_band_eV": 0.78, "kind": "electron localised at the defect"}], "formation_energy_with_fermi_level_at_valence_band_top_eV": {"+1": -3.49, "0": 1.6}, "formation_energy_with_fermi_level_in_mid_gap_eV": -0.56, "growth_for_these_energies": {"favours_the_defect": "most", "chemical_potentials_from_elements_at_0_K_eV": {"Na": -1.55}, "in_equilibrium_with": ["elemental Zn", "solid Na₄Zn(PO₄)₂ from OQMD"]}, "opposite_growth": {"chemical_potentials_from_elements_at_0_K_eV": {"Na": -3.36}, "in_equilibrium_with": ["O₂ gas at 1000 K and 1 bar", "solid Zn₂P₂O₇ from the Materials Project"], "adds_to_formation_energy_eV": 1.81}, "unpaired_electrons": {"+1": 0, "0": 1}, "capture_of_a_carrier": {"charge_before": 0, "captures": "hole", "zero_phonon_line_eV": 5.09, "relaxation_energy_eV": 2.14, "mean_phonon_energy_meV": 51, "huang_rhys_factor": 41.9, "classical_barrier_to_nonradiative_capture_eV": 1.01, "emission_peak_if_radiative_eV": 2.95, "emission_width_at_300_K_eV": 0.9}}, "ground_state": {"method": "r²SCAN", "program": "our DFT code", "energy_above_hull_meV_per_atom": 0, "magnetic_order": "none"}, "notes_on_the_results": {"notes": ["Aligned by the mean electrostatic potential, HSE06's valence-band top lies 0.89 eV below r²SCAN's, and its conduction-band bottom 0.39 eV above r²SCAN's, whose gap is 4.58 eV with the supercell's settings. Unless it is said below, a deep level stays put while those edges move, so its depth changes by that edge's shift.", "At the level (+1/0) the electron is localised on a single Zn (one with 4 O neighbours). Its energy is taken from the orbital that it fills, in the distorted cell with that orbital empty, since r²SCAN would spread it out, and moves with the conduction-band bottom from r²SCAN to HSE06. It isn't known whether the defect can turn negative, since no starting structure put a second electron into the first one's distortion.", "At a charge of +1, it has 6 O at 2.33 to 2.51 Å. At a charge of 0 the defect has the localised electron. 54% of its orbital is on one Zn, with 31% in all on three O nearby. The Zn's 4 bonds to O, of 1.88 to 2.03 Å, lengthen by between 0.13 and 0.45 Å. The Zn moves 0.43 Å relative to those neighbours.", "From its element at 0 K, whatever else that would form, it costs 1.55 eV less.", "At a charge of 0 the defect can capture a hole from the valence-band top, which frees 5.09 eV. The atoms then move, by 6.5 amu^½ Å in mass-weighted distance, and give 2.14 eV to phonons, so the emission peaks at 2.95 eV. Of that relaxation, 0.36 eV is the correction for the cell's size, mostly for the ions' polarisation beyond it. The motion and its forces are only those within the cell. By the forces that set off that motion, the phonons' mean energy is 51 meV, and so the Huang–Rhys factor is 42. That makes the band 0.78 eV wide at half its height in the cold, and 0.90 eV at 300 K. The two states' parabolas cross 1.0 eV up, which is the classical barrier to capture without light. Any error in HSE06's gap passes into these energies. Stiff modes rule the phonons' mean energy, so the Huang–Rhys factor is a lower bound. The hole is taken from its band's edge, though by this method it first traps itself in this crystal, by 0.78 eV, which would lower the zero-phonon line by as much. In our tests in GaN, this method's emission peaks were 0.15 to 0.9 eV too low.", "O₂ is taken as no richer than at 1000 K and 1 bar, and all else is at 0 K. With the Fermi level less than 3.49 eV above the valence-band top its energy is below zero, so it would form until it had pushed the Fermi level back.", "Another form of this crystal is 1 meV per atom lower, so this one may be unstable to a distortion that this supercell can't hold."], "on_the_method": {"known_error": "This sort of defect wasn't checked systematically, but donors' levels deeper than 0.1 eV were 0.4 eV from measured ones on average, and anion vacancies' 0.6 eV; formation energies were 0.5 eV off for Schottky and Frenkel pairs, nearly all in halides, and a like calculation of neutral oxygen vacancies was 0.8 eV off."}}, "run_times": {"this_property": ["Our DFT code, r²SCAN single point (28 atoms, 24 k-points): 13 s on 4 vCPUs (AMD EPYC).", "Our DFT code, HSE06 single point with band energies (28 atoms, 12 k-points, bands at 2 k-points): 97 s on 16 vCPUs (AMD EPYC).", "Our DFT code, r²SCAN single point with band energies (28 atoms, 72 k-points, bands at 4 k-points): 10 s on 16 vCPUs (AMD EPYC).", "Our DFT code, r²SCAN DFPT Γ-point phonons, permittivity and Born charges with their ground state (28 atoms, 24 k-points, further k-points of its own for the field's response): 45 s on 16 vCPUs (AMD EPYC).", "pydefect, finite-size charge corrections, 13 runs: 2 to 4 s each on 4 vCPUs (AMD EPYC), summing to 35 s.", "Its runs, timed or not, include those on the perfect crystal, and any on an element, but not those behind its hull of competing phases."]}}